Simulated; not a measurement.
{"formula": "Co3PdN", "space_group": "Pm-3m", "property": "orbital make-up of the electronic states", "method": {"name": "r²SCAN, with Löwdin's projections of the states", "program": "our DFT code", "known_error": "In our tests on 61 crystals, our DFT code and VASP agreed within 0.05 eV on a centre and 1 point on a share nine times in ten, but another choice of orbitals often changes a share by 10 to 60% of itself, and typically moves a centre by 0.1 eV, or by 0.3 for an early metal's d and 0.7 for a metal's p."}, "notes": ["Our DFT code projects the states on free atoms' orbitals, made orthogonal by Löwdin's method, and our own script averages over energy, so counts and shares are approximate.", "A shell's centre is the mean energy of the middle 80% of its filled states, over all its element's atoms, and its marks are the means around their 10% and 90% points. Its count includes its share of the bonds, so a formally empty shell has one too.", "What a shell has below the lowest energy that is counted, as in the 2s bands of N, O and F, is left out, so its count can be short.", "Energies are from the Fermi level, and states are counted down to −12 eV. A shell may have gaps between its marks, so its centre is a mean and needn't be a level. Weight in a distant band can pull a mark far out, and the centre too.", "Densities of states are of both spins, and are converged to about 5%, except beside narrow peaks and in dips. Those at the Fermi level are averaged over about 0.1 eV, so beside a steep edge they take in its tail.", "The rest of the states lies in shells that aren't named, such as most elements' outer s, or in no orbital, as between the atoms. Most metals' empty p shells aren't projected on, so their neighbours' counts and shares take in part of that weight.", "The remaining notes are on the crystal's structure and ground state.", "r²SCAN can give a metal moments that are too large, or that the real one lacks, and can choose the wrong order."], "structure": {"cell": {"a": 3.79}, "sites": [["Co", "3c", 0, 0.5, 0.5], ["Pd", "1a", 0, 0, 0], ["N", "1b", 0.5, 0.5, 0.5]], "relaxed_in": "r²SCAN", "starting_structure": "a calculated one, made by putting other elements into a structure from the Materials Project or the Crystallography Open Database and relaxing it with the learned potential PET-OMat"}, "values": {"filled_shells": {"Co 3d": {"electrons_per_atom": 7.6, "centre_eV": -2.74, "lower_mark_eV": -5.4, "upper_mark_eV": -0.8}, "Pd 4d": {"electrons_per_atom": 9.4, "centre_eV": -2.99, "lower_mark_eV": -4.7, "upper_mark_eV": -1.2}, "N 2p": {"electrons_per_atom": 4.4, "centre_eV": -6.84, "lower_mark_eV": -8.4, "upper_mark_eV": -2.6}}, "states_at_the_fermi_level_per_eV_per_atom": 0.77, "mean_states_per_eV_per_atom_in_ranges_from_the_fermi_level": {"−1.5 to 0 eV": 1.02, "−0.3 to 0 eV": 0.59, "0 to 0.3 eV": 0.6, "0 to 1.5 eV": 0.78}, "shares_at_the_fermi_level_percent": {"Co 3d": 77, "Pd 4d": 15, "N 2p": 3, "the rest": 4}, "states_at_the_fermi_level_per_eV_per_atom_of_its_element": {"Co 3d": 0.99, "Pd 4d": 0.59, "N 2p": 0.12}}, "ground_state": {"method": "r²SCAN", "program": "our DFT code", "energy_above_hull_meV_per_atom": 0, "magnetic_order": "ferromagnetic"}, "notes_on_the_results": {"notes": ["Within 1.5 eV of the Fermi level the density of states, per eV and atom and averaged over about 0.1 eV, is highest (2.18) at the lower end of that range. Within 1.5 eV of the Fermi level it is lowest (0.30) at the upper end of that range."]}, "run_times": {"this_property": ["Our DFT code, r²SCAN single point with density of states (5 atoms, 9×9×9 k-mesh, 17×17×17 k-mesh for the density of states, spin-polarised): 29 s on 4 vCPUs (AMD EPYC)."]}}